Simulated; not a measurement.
{"formula": "La2Ag6In", "space_group": "P-3m1", "property": "plasma frequency and Fermi velocity", "method": {"name": "r²SCAN", "program": "The DFT code and BoltzTraP2 26.3.1", "known_error": "In our tests on 28 metals, its plasma frequencies missed the measured ones by 13% in the median and were mostly too high, most of all in the magnets Fe and FeSn, at 1.7 and 2.6 times the measured."}, "notes": ["BoltzTraP2 interpolated the bands from 839 irreducible k-points. The sums over the Fermi surface are at 300 K, without spin–orbit coupling. The plasma frequency is Drude's, unscreened. All electrons are taken to have one mean free path λ, which isn't calculated. Correlations that make electrons heavier are left out."], "values": {"plasma_frequency_eV": 3.79, "rms_fermi_velocity_1e5_m_per_s": 4.96, "resistivity_times_mean_free_path_1e-16_ohm_m2": 18.7, "lowest_plasma_frequency_eV": 3.6, "highest_plasma_frequency_eV": 4.15, "resistivity_times_mean_free_path_along_best_axis_1e-16_ohm_m2": 17.8, "resistivity_times_mean_free_path_along_worst_axis_1e-16_ohm_m2": 19.2}, "structure": {"cell": {"a": 6.161, "c": 6.209}, "sites": [["La", "2d", "1/3", "2/3", 0.1563], ["Ag", "6i", 0.181, 0.819, 0.6629], ["In", "1a", 0, 0, 0]], "relaxed_in": "r²SCAN", "starting_structure": "a calculated one from the Alexandria database"}, "ground_state": {"method": "r²SCAN", "program": "dft", "energy_above_hull_meV_per_atom": 55, "magnetic_order": "none"}, "notes_on_the_results": {"notes": ["The plasma frequency is 3.60 eV in the ab plane and 4.15 along c, with a root mean square of 3.79. On their own k-mesh, these sums have 0.51 states per eV and atom at the Fermi level.", "The resistivity times λ is 19.2 × 10⁻¹⁶ Ω m² in the ab plane and 17.8 along c, with a harmonic mean of 18.7."]}, "run_times": {"this_property": ["r²SCAN single point with band energies (9 atoms, 336 k-points, bands at 62 k-points): 39 s on 4 vCPUs (Intel Xeon).", "r²SCAN single point with band energies, 6 runs (9 atoms, 336 k-points): from 9 s (bands at 126 k-points) to 22 s (bands at 839 k-points) on 16 vCPUs (AMD EPYC), summing to 96 s.", "BoltzTraP2, band interpolation and Boltzmann transport, 4 runs (9 atoms, 6 bands): from 5 s (126 irreducible k-points) to 8 s (839 irreducible k-points) on 4 vCPUs (Intel Xeon), summing to 27 s.", "Together these used 30 vCPU-minutes."]}}